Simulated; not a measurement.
{"formula": "Ba2ScSbO6", "space_group": "Fm-3m", "property": "infrared spectrum", "method": {"name": "r²SCAN, from the harmonic vibrations at Γ and the Born charges", "program": "dft", "known_error": "In our tests of r²SCAN on 200 measured infrared and Raman lines of 41 crystals, half of the frequencies were within 1.6% and nine in ten within 7%, soft ones worst, but no intensity was compared with a measurement."}, "notes": ["By symmetry, the optical modes are A1g + Eg + 2T2g, seen in Raman spectra alone; 4T1u, seen in infrared spectra alone; and T1g + T2u, seen in neither.", "The lines are at their harmonic, transverse frequencies. Stability away from Γ wasn't calculated. Intensities are areas, averaged over directions and for a mole of the formula as it's written. A relative one has the largest as 100, and is null where symmetry forbids the line. Only the main shares of the kinetic energy are given. A line with no motion named may still stretch bonds.", "The values leave out spin–orbit coupling.", "The remaining notes are on the crystal's structure and ground state.", "The gap in r²SCAN is typically 20 to 30% too narrow, by our tests."], "values": {"infrared_active_lines": 4, "strongest_line_cm-1": 274, "its_intensity_km_per_mol": 5318, "total_intensity_km_per_mol": 9661, "highest_polar_longitudinal_frequency_cm-1": 704, "lines": [{"frequency_cm-1": 120, "symmetry": "T2g", "relative_intensity": null, "raman_active": true, "kinetic_energy": "Ba 100%"}, {"frequency_cm-1": 128, "symmetry": "T1g", "relative_intensity": null, "raman_active": false, "kinetic_energy": "O 100%"}, {"frequency_cm-1": 141, "symmetry": "T1u", "relative_intensity": 18, "raman_active": false, "kinetic_energy": "Ba 48%, Sb 24%, O 23%"}, {"frequency_cm-1": 267, "symmetry": "T2u", "relative_intensity": null, "raman_active": false, "kinetic_energy": "O 100%"}, {"frequency_cm-1": 274, "symmetry": "T1u", "relative_intensity": 100, "raman_active": false, "kinetic_energy": "Sc 51%, O 44%"}, {"frequency_cm-1": 343, "symmetry": "T1u", "relative_intensity": 8, "raman_active": false, "kinetic_energy": "Sb 44%, Sc 35%, O 20%"}, {"frequency_cm-1": 387, "symmetry": "T2g", "relative_intensity": null, "raman_active": true, "kinetic_energy": "O 100%"}, {"frequency_cm-1": 512, "symmetry": "Eg", "relative_intensity": null, "raman_active": true, "kinetic_energy": "O 100%", "motion": "stretches Sb–O and Sc–O"}, {"frequency_cm-1": 584, "symmetry": "T1u", "relative_intensity": 55, "raman_active": false, "kinetic_energy": "O 95%", "motion": "stretches Sb–O and Sc–O"}, {"frequency_cm-1": 748, "symmetry": "A1g", "relative_intensity": null, "raman_active": true, "kinetic_energy": "O 100%", "motion": "stretches Sb–O and Sc–O"}]}, "structure": {"cell": {"a": 8.221}, "sites": [["Ba", "8c", 0.25, 0.25, 0.25], ["Sc", "4a", 0, 0, 0], ["Sb", "4b", 0.5, 0.5, 0.5], ["O", "24e", 0.257, 0, 0]], "relaxed_in": "r²SCAN", "starting_structure": "a calculated one from the Materials Cloud three-dimensional crystals database, as copied in the data set Massive Atomic Diversity"}, "ground_state": {"method": "r²SCAN", "program": "dft", "energy_above_hull_meV_per_atom": 0, "magnetic_order": "none"}, "notes_on_the_results": {"notes": ["The Born charges, as means over directions and each element's atoms, are 2.74 for Ba, 4.42 for Sc, 5.12 for Sb and −2.50 for O. A flat surface's strongest phonon polariton, at which the permittivity is −1, lies at 675 cm⁻¹."]}, "run_times": {"this_property": ["r²SCAN DFPT Γ-point phonons, permittivity and Born charges with their ground state (10 atoms, 4×4×4 k-mesh, 4×4×4 k-mesh for the density and further k-points of its own for the field's response): 37 s on 4 vCPUs (AMD EPYC)."]}}